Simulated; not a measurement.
{"formula": "Y2AgGe", "space_group": "Amm2", "property": "optical response and colour of a metal", "method": {"name": "r²SCAN", "program": "dft", "known_error": "In our tests on 21 metals, its reflectance near 633 nm missed the measured one by 4 percentage points in the median, but by 19 to 28 in copper, TiN and AuAl₂, and in an earlier test by 38 in VN."}, "notes": ["The spectrum is that of independent particles, without local fields or spin–orbit coupling. The free electrons' damping isn't calculated, but taken as 0.1 eV. The transitions between bands are smeared by 0.1 eV, and their lifetimes, which would smooth peaks and dips, are left out.", "A reflectance is a flat surface's at normal incidence, and the colour is that of its mirror reflection in daylight. They and ε are means over polarisations. The film is free-standing and has that mean ε, and the sunlight is AM1.5G. The sphere is far smaller than the wavelength, and a value for a range is a mean over photon energy.", "r²SCAN puts the filled d bands of Ag too high, so any transitions from them begin too low, in a true metal by some tenths of an eV.", "The lowest plasmon is taken as the first energy at which ε₁ rises through zero with an ε₂ under 2, or under 5 if that zero is sharp. The strongest peak of energy loss can lie far higher. Over 8 eV ε₁ often grazes zero, so the plasmon can be many eV wide, and another zero could have counted. Its energy hasn't been tested against measurement."], "structure": {"cell": {"a": 4.287, "b": 4.11, "c": 10.97}, "sites": [["Y", "2a", 0, 0, 0], ["Y", "2b", 0.5, 0, 0.2763], ["Ag", "2a", 0, 0, 0.7164], ["Ge", "2b", 0.5, 0, 0.553]], "relaxed_in": "r²SCAN", "starting_structure": "a calculated one from the Open Quantum Materials Database"}, "values": {"unscreened_plasma_energy_of_free_electrons_eV": 2.59, "least_unscreened_plasma_energy_over_polarisations_eV": 1.86, "polarisation_of_plasmon_and_onset": "along b", "lowest_plasmon_eV": 13.3, "interband_onset_eV": null, "reflectance_percent": {"450 nm": 38, "550 nm": 46, "633 nm": 51, "650 nm": 51}, "permittivity_at_633_nm": {"ε1": 0.12, "ε2": 17}, "interband_ε2": {"0.5 eV": 39, "0.75 eV": 19, "1 eV": 22, "1.25 eV": 26, "1.5 eV": 17, "2 eV": 16, "3 eV": 8.6, "5 eV": 11}, "colour_CIELAB": {"L*": 74, "a*": -1, "b*": 8, "C*": 8}, "sunlight_absorbed_by_an_opaque_piece_percent": 51, "daylight_through_a_10_nm_film_percent": 32, "width_of_hyperbolic_range_eV": 0.0, "absorption_of_a_small_sphere_in_water_um2_per_um3": {"400 to 700 nm": 21, "700 to 1350 nm": 6.7}, "mean_interband_ε2_from_800_to_2500_nm": 23}, "ground_state": {"method": "r²SCAN", "program": "dft", "energy_above_hull_meV_per_atom": 59, "magnetic_order": "none"}, "notes_on_the_results": {"notes": ["The free electrons' plasma energy is 2.59 eV (2.0 along a, 3.6 along b and 1.9 along c). The plasmon is given for light polarised along b, where the crystal conducts best. That polarisation's ε₁ first rises through zero at 1.08 eV, but with an ε₂ of 11 that is too damped to count as a plasmon. The lowest zero that is sharp, or has little loss, is the plasmon at 13.30 eV.", "Up to 8 eV, the mean ε₂ of the transitions between bands has local peaks of 26 at 1.2 eV and 11 at 4.9 eV. For light polarised along b, the ε₂ of the transitions between bands is already over 1 at 0.3 eV, the lowest energy that is looked at, so no onset is given. A clear window, in which it stays under 1 just above the plasmon, is looked for only where the plasmon lies under 5 eV.", "At 633 nm, by axis, ε is −1.5 + 16i along a, −0.21 + 14i along b and 2.0 + 20i along c. Depending on the polarisation, it reflects 52% along a, 48% along b and 52% along c, a contrast of 4 points.", "The absorption of a small sphere of it in water has no strong, clear peak between 0.5 and 5 eV, but rises to 46 μm² per μm³ by 5 eV. The sphere's plasmon needs ε₁ near −3.5 and a small ε₂.", "From 1.89 eV to 3.11 eV, ε₁ is negative for one polarisation and positive for another, and that is the widest of several such stretches. But to count as hyperbolic it has to be larger in size than ε₂ in both, and no such range is 0.05 eV wide. Within that stretch it comes nearest at 2.69 eV, where ε is 3.1 + 7.9i along a, −0.01 + 8.3i along b and −3.2 + 8.1i along c."]}, "run_times": {"this_property": ["r²SCAN single point with independent-particle optics (4 atoms, 672 k-points, 336-point k-mesh for the optics, 66 bands, k·p interpolation between the k-points): 27 s on 4 vCPUs (AMD EPYC)."]}}